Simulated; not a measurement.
{"title": "Selective deposition: the packing of a layer of SiPh(OMe)₃ [trimethoxy(phenyl)silane] on amorphous Al₂O₃ with 7.2 OH per nm²", "series": [{"series": "Selective deposition: a layer of SiPh(OMe)₃ [trimethoxy(phenyl)silane] on each surface", "what_changes": "the surface"}, {"series": "Selective deposition: a layer of each inhibitor on amorphous Al₂O₃ with 7.2 OH per nm²", "what_changes": "the inhibitor"}], "layer": "a layer of SiC₈H₁₁O₂ from SiPh(OMe)₃, held by Si–O bonds, in place of some of the face's H", "equation": "SiPh(OMe)₃ + H* → SiC₈H₁₁O₂* + CH₄O", "notation": "A star marks what is bound to the surface.", "method": {"slab": "The slab was cut from a glass that the learned potential PET-MAD-S 1.6 quenched from the melt, and that r²SCAN+rVV10 relaxed to zero stress. Its lower part is held, and carries three split water molecules. That potential placed the water, and annealed the slab, and r²SCAN+rVV10 then chose among several forms. For this record DFT relaxed all but the 52 held atoms of the slab's 111 (Al₃₆H₁₄O₆₁), in a periodic cell of 10.36 by 10.70 Å at 90° (1.11 nm²) that is 32.5 Å high.", "dft": "Plane-wave PAW DFT in our DFT code, with a cutoff of 540 eV (around which the plane waves fade out), the Γ point alone, Gaussian smearing of 0.01 eV and a dipole correction. Each gas is one molecule in a box, at the same cutoff. Structures were converged on r²SCAN+rVV10's own forces, nearly always to 0.04 eV/Å, and to 0.1 unless a doubt says otherwise, by our optimiser, in which a learned potential only chooses the next point. Each energy is then a single point with a search for lower electronic states, magnetic ones included. The values in HSE06-D3(BJ), optB88-vdW, rev-vdW-DF2 and ωB97M-V are such single points on r²SCAN+rVV10's structures, and not those methods' own minima or saddles. VASP 6.6.1 repeated r²SCAN+rVV10's single points, with its own PAW datasets and a cutoff of 600 eV.", "form": "Its form is the product of a first reaction on the clean face: exchange of its OMe with the face's O–H. Our rule on r²SCAN+rVV10's rates picked it as the likeliest to last, of the forms that were calculated.", "search": "Molecules were added one at a time, from 261 starts in all, which the potential PET-MAD (PET-MAD-S 1.6, learned from r²SCAN without spin), with D3(BJ) added, relaxed and ranked. In that search each took the lowest site that was left, and the earlier ones kept theirs, though DFT may have preferred other sites at each coverage. The best were also annealed from 450 K with a second learned potential. At each listed coverage DFT took a few steps from the best few of each search, and relaxed the lowest. A lower packing may exist."}, "known_errors": ["This method's transition states missed our check against measurements: r²SCAN+rVV10 put 18 of 19, mostly of small molecules on silicon and metals, lower against the gas than experiments do, and was off by 0.38 eV on average (76% of their mean size, or 3.7 decades in a rate at 250 °C), and rev-vdW-DF2 by 0.30 eV (59%). A second check judged r²SCAN+rVV10's mean errors by pass marks that we fixed beforehand. Its measurements are mostly of small molecules, and its desorptions mostly of weakly bound ones, near 200 K. The 55 free-energy barriers to desorption from metals were 22% off, mostly too high, which passes, but is no better than guessing one value for all (rev-vdW-DF2 was 30% off, mostly too low, and misses). Without Au and Ag r²SCAN+rVV10's error is 32%, which would miss. The 31 on bare oxides and graphite were 18% off, which passes (rev-vdW-DF2 was 29% off, and misses). The 20 prefactors of desorption were 1.5 decades off, mostly too high, which only just passes, but is no better than guessing one value for all. The 16 free-energy barriers to a first reaction on metals were 26% off, mostly too low, which misses (rev-vdW-DF2 was 26% off, mostly too low, and misses). The 14 free-energy barriers to a layer's decomposition on metals were 51% off, mostly too high, which misses, and is no better than guessing one value for all (rev-vdW-DF2 was 50% off, and misses). The worst was four times too high, in a perfect layer that left its fragments no free site, and 3 more layers gave no value. The 10 chances that a precursor reacts at a collision were 4.2 decades off, too high in 8, which misses, and is no better than guessing one value for all (rev-vdW-DF2 was 4.0 decades off, too high in 8, and misses). About half of those references are our estimates from the dose that saturates a face, whereas the calculation is for its best site. The 12 chances that H₂ or CH₄ reacts at a collision with a metal were 1.6 decades off, too high in 12, which passes (rev-vdW-DF2 was 1.0 decades off, too high in 10, and passes). The 43 full layers' densities were 27% off, which misses. On metals the outcome was right for 42 of 43 molecules that react on heating, and 18 of 27 that leave whole, which misses. Another 5 of its slowest cases hadn't ended. No rate was checked for a precursor of Mo, Ru or Hf, on a native oxide, or for any precursor on a layer.", "Of 30 random early layers that were searched again, twice as hard and from another seed, 28 (nine on conductors) were compared in r²SCAN+rVV10, as the other two had since been given another form. The full layer's count changed in 10 (36%), by one molecule in seven and by two in three, so its density is rough. At the same coverage the mean energy of adding moved by 0.05 eV on average (4% of its mean size), either way. The first molecule's moved by over 0.1 eV in five, and by 0.69 eV (32%) at most.", "This is one patch of 1.1 nm² of one glass, whose sites differ from each other and from other patches'.", "Every molecule takes one form, that of the first on the clean face, and counts only if it lies about as close to the face as that. Later reactions, such as further bonds to the face or cross-links, are left out, as are the barriers to adding each molecule. The cell holds a whole number of molecules, so the density comes in steps of 0.90 per nm². A real layer has disorder and gaps that so small a cell can't show.", "Energies are electronic ones, extrapolated to no smearing, with no zero-point, thermal or entropy terms and no spin–orbit coupling. They hold for this slab and coverage, and the slab's size wasn't varied for this case.", "These are calculated steps on ideal slabs, and no forecast of whether or where a film grows, even where the methods agree. A rule that we built on such steps called 22 of 50 published cases of selective deposition rightly (44%), where always saying “no selectivity” gets 25.", "The Al₂O₃ slab isn't in its lowest form. The values here count from the slab as it was prepared, unless they say otherwise."], "doubts": ["Some of these results are doubtful; see the notes after them."], "coverages": {"about": "An energy of adding is the equation's, for each molecule that was added since the row before, and is negative where that is favourable. Heights are those of each molecule's top atom above the clean face's four highest heavy atoms. The hidden share and the widest opening (a circle's diameter) are of the molecules' van der Waals spheres, seen from straight above. The spacing is the mean distance to the nearest molecule's foot. Charges are Bader's, for each molecule's largest fragment. All but the energies are r²SCAN+rVV10's.", "in_order": [{"molecules": 0, "per_nm2": 0.0, "protons_on_the_face": {"O–H": 8}, "dipole_e_Å": -0.24, "levels_from_the_vacuum_eV": {"highest_filled": -6.72, "lowest_empty": -2.13}}, {"molecules": 1, "per_nm2": 0.9, "energy_of_adding_eV": {"r²SCAN+rVV10": -1.2, "rev-vdW-DF2": -1.08, "optB88-vdW": -1.32, "HSE06-D3(BJ)": -1.4, "ωB97M-V": -1.25, "r²SCAN+rVV10 in VASP": -1.22}, "bonds_to_the_face": {"Si–O": {"for_each_molecule": 1.0, "mean_Å": 1.59}}, "hydrogen_bonds": {"the face's O–H to its O": {"for_each_molecule": 1.0, "mean_Å": 2.08}}, "heights_Å": [3.7], "spacing_Å": 10.4, "hidden_share": 0.51, "widest_opening_Å": 5.1, "charge_e": 0.84, "protons_on_the_face": {"O–H": 7}, "dipole_e_Å": -0.24, "levels_from_the_vacuum_eV": {"highest_filled": -6.71, "lowest_empty": -2.11}}, {"molecules": 2, "per_nm2": 1.8, "is": "the full layer", "bonds_to_the_face": {"Si–O": {"for_each_molecule": 1.0, "mean_Å": 1.59}}, "hydrogen_bonds": {"the face's O–H to its O": {"for_each_molecule": 1.0, "mean_Å": 2.18}}, "heights_Å": [3.4, 5.1], "spacing_Å": 5.3, "hidden_share": 0.85, "widest_opening_Å": 2.3, "charge_e": 0.83, "protons_on_the_face": {"O–H": 6}, "dipole_e_Å": -0.27, "levels_from_the_vacuum_eV": {"highest_filled": -6.33, "lowest_empty": -2.16}}, {"molecules": 3, "per_nm2": 2.7, "is": "one more than the full layer", "bonds_to_the_face": {"Si–O": {"for_each_molecule": 1.0, "mean_Å": 1.61}}, "hydrogen_bonds": {"the face's O–H to its O": {"for_each_molecule": 0.7, "mean_Å": 1.93}}, "heights_Å": [6.1, 6.6, 6.7], "spacing_Å": 4.7, "hidden_share": 0.93, "widest_opening_Å": 1.8, "charge_e": 0.81, "protons_on_the_face": {"O–H": 5}, "dipole_e_Å": 0.14, "levels_from_the_vacuum_eV": {"highest_filled": -6.07, "lowest_empty": -1.49}}]}, "full_layer": {"criterion": "By our own criterion the layer is full once further molecules would each gain over 0.7 eV less than the first, on average. That includes 0.2 eV, as its first molecule lies deeper than in the separate calculation on the clean face. The rest is the least limit that we use.", "molecules": 2, "per_nm2": 1.8, "count_by_each_method_among_the_listed_coverages": {"r²SCAN+rVV10": 2, "rev-vdW-DF2": 2, "optB88-vdW": 2, "HSE06-D3(BJ)": 2, "ωB97M-V": 3}}, "values": [{"quantity": "the energy of adding the first molecule", "eV": {"r²SCAN+rVV10": -1.2, "rev-vdW-DF2": -1.08, "optB88-vdW": -1.32, "HSE06-D3(BJ)": -1.4, "ωB97M-V": -1.25, "r²SCAN+rVV10 in VASP": -1.22}, "agreement": "The slab's 5 methods with dispersion agree on the sign, and span 0.32 eV, or 27% of r²SCAN+rVV10's value."}, {"quantity": "the mean energy of adding a molecule, up to the full layer", "eV": {"r²SCAN+rVV10": -1.09, "rev-vdW-DF2": -0.97, "optB88-vdW": -1.25, "HSE06-D3(BJ)": -1.28, "ωB97M-V": -1.17, "r²SCAN+rVV10 in VASP": -1.1}, "agreement": "The slab's 5 methods with dispersion agree on the sign, and span 0.31 eV, or 28% of r²SCAN+rVV10's value."}], "structure": {"about": "The full layer as r²SCAN+rVV10 relaxed it, in Å, without the hydrogens on carbon. The vacuum lies along +z.", "cell_in_the_plane": [[10.36, 0.0], [-0.07, 10.7]], "molecules": ["Si 2.58 9.09 18.10; C 4.65 10.81 18.97; C 5.41 11.97 19.00; C 4.97 13.10 18.31; C 3.78 13.05 17.59; C 3.03 11.88 17.57; C 3.44 10.74 18.26; C 3.97 7.11 19.35; O 3.01 8.15 19.37; C 0.20 9.30 19.36; O 0.93 9.21 18.12", "Si 10.55 3.13 18.65; C 8.43 5.03 18.84; C 7.29 5.60 19.38; C 6.68 5.02 20.49; C 7.23 3.87 21.05; C 8.38 3.31 20.51; C 9.00 3.87 19.39; C 11.73 5.40 17.82; O 11.75 4.24 18.64; C 12.03 2.06 20.65; O 11.08 1.92 19.61"], "atoms_of_the_face_that_they_are_bonded_to": "O 10.23 2.56 17.20; O 2.98 8.45 16.71"}, "notes_on_the_results": {"doubts": ["Its first molecule's energy is -1.20 eV in r²SCAN+rVV10, where the separate calculation of its reactions on the clean face gave -0.79, at another site or in another pose or cell."]}, "run_times": ["search for a layer's packing with the learned potential PET-MAD and D3(BJ), 4 runs (133 to 199 atoms): 1,030 to 1,240 s each on 32 vCPUs (AMD EPYC).", "r²SCAN+rVV10 relaxation in our DFT code, with the learned potential PET-MAD choosing the steps, 3 runs (111 to 132 atoms): 16 to 330 s each on 16 vCPUs (AMD EPYC, Intel Xeon).", "r²SCAN+rVV10 single point in our DFT code, with a search for lower electronic states, 6 runs (111 to 174 atoms): 47 to 302 s each on 16 vCPUs (AMD EPYC, Intel Xeon).", "anneals by molecular dynamics, and relaxations with a learned potential, and not DFT, 3 runs (132 to 174 atoms): 129 to 147 s each on one shared H100.", "r²SCAN+rVV10 start of a relaxation in our DFT code, with the learned potential PET-MAD choosing the steps, 15 runs (132 to 174 atoms): 35 to 138 s each on 16 vCPUs (AMD EPYC, Intel Xeon).", "r²SCAN+rVV10 relaxation of a molecule in our DFT code, with the learned potential PET-MAD choosing the steps (27 atoms): 47 s on 16 vCPUs (AMD EPYC).", "r²SCAN+rVV10 single point of a molecule in our DFT code, with a search for lower electronic states (27 atoms): 59 s on 16 vCPUs (Intel Xeon).", "r²SCAN+rVV10 relaxation of a molecule in our DFT code, with the learned potential PET-MAD choosing the steps (6 atoms): 19 s on 8 vCPUs (AMD EPYC).", "r²SCAN+rVV10 single point of a molecule in our DFT code, with a search for lower electronic states (6 atoms): 19 s on 8 vCPUs (AMD EPYC).", "search for a layer's weakest molecule with the learned potential PET-MAD and D3(BJ) (155 atoms): 155 s on 16 vCPUs (AMD EPYC).", "rev-vdW-DF2 single point in our DFT code, with a search for lower electronic states, 5 runs (111 to 174 atoms): 28 to 127 s each on 16 vCPUs (AMD EPYC, Intel Xeon).", "optB88-vdW single point in our DFT code, with a search for lower electronic states, 5 runs (111 to 174 atoms): 30 to 167 s each on 16 vCPUs (AMD EPYC, Intel Xeon).", "HSE06-D3(BJ) single point in our DFT code, with a search for lower electronic states (111 atoms): 18 s on one H200.", "ωB97M-V single point in our DFT code, with a search for lower electronic states (111 atoms): 29 s on one H200.", "HSE06-D3(BJ) single point in our DFT code, with a search for lower electronic states, 4 runs (132 to 174 atoms): 143 to 417 s each on 16 vCPUs (AMD EPYC, Intel Xeon).", "ωB97M-V single point in our DFT code, with a search for lower electronic states, 4 runs (132 to 174 atoms): 432 to 1,813 s each on 16 vCPUs (AMD EPYC, Intel Xeon).", "rev-vdW-DF2 single point of a molecule in our DFT code, with a search for lower electronic states (27 atoms): 32 s on 16 vCPUs (Intel Xeon).", "optB88-vdW single point of a molecule in our DFT code, with a search for lower electronic states (27 atoms): 37 s on 16 vCPUs (AMD EPYC).", "HSE06-D3(BJ) single point of a molecule in our DFT code, with a search for lower electronic states (27 atoms): 39 s on 16 vCPUs (AMD EPYC).", "ωB97M-V single point of a molecule in our DFT code, with a search for lower electronic states (27 atoms): 295 s on 16 vCPUs (Intel Xeon).", "rev-vdW-DF2 single point of a molecule in our DFT code, with a search for lower electronic states (6 atoms): 11 s on 8 vCPUs (AMD EPYC).", "optB88-vdW single point of a molecule in our DFT code, with a search for lower electronic states (6 atoms): 11 s on 8 vCPUs (AMD EPYC).", "HSE06-D3(BJ) single point of a molecule in our DFT code, with a search for lower electronic states (6 atoms): 12 s on 8 vCPUs (AMD EPYC).", "ωB97M-V single point of a molecule in our DFT code, with a search for lower electronic states (6 atoms): 32 s on 8 vCPUs (AMD EPYC)."]}